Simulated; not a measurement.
{"formula": "La2MoO6", "space_group": "I4_1/acd", "property": "point defect", "of": {"defect": "Cr on Mo's site"}, "method": {"name": "r²SCAN supercell at one k-point, searched from several starting structures in PBEsol, corrected for its size, and set against HSE06's band edges", "program": "VASP 6.6.1, with our DFT code for the band edges and the permittivity, and pydefect 0.10.1 for the correction", "known_error": "Twenty-nine levels of Ti to Cu, nearly all in tetrahedral semiconductors, were 0.2 eV from measured ones on average, but both in gaps of over 3.5 eV were 0.8 too high; formation energies were 0.5 eV off for Schottky and Frenkel pairs, nearly all in halides, and a like calculation of neutral oxygen vacancies was 0.8 eV off."}, "notes": ["Charges from +2 to −4 were calculated, in a supercell of 144 atoms whose images lie 11.6 Å apart. There, at one mean-value k-point, away from Γ, VASP relaxed 29 defect structures with PBEsol, and then, with r²SCAN, the best at each charge that the defect held. A relaxation stops, often at its first step in the second functional, once it is predicted to gain under 4 meV more in the first or 8 meV in the second, and that gain is counted. One that runs out of steps may have up to 50 meV left. The size correction (after Kumagai and Oba) uses a static permittivity of 13.6 to 15.5 by axis.", "An electron that might trap itself beside it wasn't sought. This Cr has no valence electron left to give once the defect's charge is 0, so at +2 the further holes are on the host's atoms. Only the nearest neighbours are listed, so longer bonds may be left out.", "The remaining notes are on the crystal's structure and ground state.", "In a wide-gap oxide of Ti, V, Nb, Ta, Mo or W, the gap in r²SCAN is typically 0 to 15% below the measured edge of absorption, by our tests."], "caution": "Some of these results are doubtful; see the notes after them.", "structure": {"origin_choice": 2, "cell": {"a": 5.8, "c": 32.116}, "sites": [["La", "16d", 0, 0.25, 0.0385], ["Mo", "8a", 0, 0.25, 0.375], ["O", "16e", 0.2439, 0, 0.25], ["O", "32g", 0.1667, 0.0816, 0.8398]], "relaxed_in": "r²SCAN", "starting_structure": "a calculated one from the Materials Project"}, "values": {"stable_charges": null, "transition_levels": null, "formation_energy_with_fermi_level_at_valence_band_top_eV": null, "formation_energy_with_fermi_level_in_mid_gap_eV": null}, "ground_state": {"method": "r²SCAN", "program": "our DFT code", "energy_above_hull_meV_per_atom": 0, "magnetic_order": "none"}, "notes_on_the_results": {"notes": ["The band edges are HSE06's, by our DFT code, 4.0 eV apart. Aligned by the mean electrostatic potential, HSE06's valence-band top lies 0.62 eV below r²SCAN's, and its conduction-band bottom 0.33 eV above r²SCAN's, whose gap is 3.05 eV with the supercell's settings. Unless it is said below, a deep level stays put while those edges move, so its depth changes by that edge's shift.", "The defect's levels aren't settled, since at a charge of −2 a run didn't finish or didn't settle.", "The study goes on without counting those runs of the defect, so none of the numbers below is settled. That leaves no calculated state at a charge of −2, though one there may be stable. It may lie far lower, so any formation energy below may be far too high, and any charge beyond those that were calculated is a guess. As the Fermi level rises through the gap, the defect's charge goes from +2 to +1, then 0, then −1. (+2/+1) lies 0.15 eV above the valence-band top and 3.85 eV below the conduction-band bottom. (+1/0) lies 0.23 eV above the valence-band top and 3.78 eV below the conduction-band bottom: its hole traps itself on a single O (one with 2 La and 1 Mo neighbours). That comes from the closed shell's own orbital, counted from the band edge, which avoids the self-interaction that spreads such a carrier. This level moves with that edge, so HSE06's shift is no part of its depth. This study doesn't try the perfect crystal, which may trap a hole as deeply by itself. (0/−1) lies 2.73 eV above the valence-band top and 1.27 eV below the conduction-band bottom.", "At a charge of 0, it has 4 O at 1.66 Å, where Mo had 4 O at 1.78 Å. At a charge of −1, with one unpaired electron and 96% of the atoms' spin on one Cr, it has 4 O at 1.72 Å, where Mo had 4 O at 1.78 Å. At a charge of +2, it has 5 O at 1.60 to 1.85 Å, where Mo had 4 O at 1.78 Å, and lies 0.7 Å off the site, and one O atom has moved 0.9 Å towards the defect's site, and two O have formed a bond of 1.45 Å. At a charge of +1 the defect has the trapped hole. 56% of its orbital is on one O, with 30% in all on two more O nearby. The first O's bond to Mo, of 1.77 Å, lengthens by 0.13 Å, and its 2 bonds to La, of 2.70 Å, shorten by 0.01 Å. Farther out, two O at 2.65 to 4.66 Å move most, by 0.40 to 0.47 Å inwards.", "Formation energy, not settled: 0.30 eV with the Fermi level in mid-gap (−0.08 eV at the valence-band top and −0.97 eV at the conduction-band bottom), under the conditions of growth that favour the defect most, with chemical potentials, counted from the elements at 0 K, of −4.52 eV for Cr and −5.81 eV for Mo, in equilibrium with solid La₂CrO₆ from the Materials Project. Where the energy is below zero, the defect would form until it had moved the Fermi level.", "At a charge of −1 the defect can capture a hole from the valence-band top, which frees 2.73 eV. Its luminescence isn't settled, since its levels aren't, so these numbers are only for information. The atoms then move, by 2.5 amu^½ Å in mass-weighted distance, and give 0.94 eV to phonons, so the emission peaks at 1.78 eV. Of that relaxation, 0.25 eV is the correction for the cell's size, mostly for the ions' polarisation beyond it. The motion and its forces are only those within the cell. By the forces that set off that motion, the phonons' mean energy is 74 meV, and so the Huang–Rhys factor is 13. That makes the band 0.62 eV wide at half its height in the cold, and 0.66 eV at 300 K. The two states' parabolas cross 0.84 eV up, which is the classical barrier to capture without light. Any error in HSE06's gap passes into these energies.", "At a charge of 0, −2 and −4 at least one starting structure didn't settle, or rearranged the whole cell, and is left out. Where Cr has a partly filled d or f shell, its levels are less sure, since r²SCAN misplaces such a shell. At a charge of +2 a state with two unpaired electrons lay lowest in PBEsol, but had some of its charge in a band. So the one that was kept, with no unpaired electrons, may be an excited state, and that charge more stable than it seems. That near the valence-band top, and at so high a charge, (+2/+1) may not lie in the gap at all, given the error of the correction for the cell's size."]}, "run_times": {"this_property": ["Our DFT code, r²SCAN single point (36 atoms, 25 k-points): 23 s on 4 vCPUs (AMD EPYC).", "Our DFT code, HSE06 single point with band energies (36 atoms, 25 k-points, bands at 3 k-points): 5.9 min on 16 vCPUs (AMD EPYC).", "Our DFT code, r²SCAN single point with band energies (36 atoms, 49 k-points, bands at 4 k-points): 15 s on 16 vCPUs (AMD EPYC).", "Our DFT code, r²SCAN DFPT Γ-point phonons, permittivity and Born charges with their ground state (36 atoms, 25 k-points, further k-points of its own for the field's response): 2.3 min on 16 vCPUs (AMD EPYC).", "pydefect, finite-size charge corrections, 32 runs: 2 to 19 s each on 4 vCPUs, summing to 2.0 min.", "Its runs, timed or not, include those on the perfect crystal, and any on an element, but not those behind its hull of competing phases."]}}